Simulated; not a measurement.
{"formula": "ZnWN2", "space_group": "P6_3mc", "property": "core-level shift in X-ray photoemission", "of": {"line": "N 1s", "reference": "TiN, in space group 225"}, "method": {"name": "r²SCAN without spin–orbit coupling, with a core electron lifted to the Fermi level on one atom in a supercell of 72 atoms, and the valence electrons relaxed (ΔSCF). Our own script subtracts the reference crystal's result", "program": "VASP 6.6.1", "known_error": "In our tests on 43 lines of metals it missed the measured shifts by 0.3 eV on average, and Pd's and Pt's in intermetallics were about 0.6 too high."}, "notes": ["The sites of N are numbered as the structure lists them, and a value without a site is the mean over its atoms.", "A positive shift is a higher binding energy than the reference's. The initial-state part is from the level's depth in the ground state, and the screening part is positive where the hole is screened less well than in the reference. Satellites, vibrations and surfaces are left out.", "The level's depth is from the crystal's own cell, and the screening part from two runs of the supercell with the same settings, with the hole and without. There the hole's atom is a species of its own, and the others may have softer PAW files.", "The reference was calculated at its measured structure."], "caution": "The crystal's structure or ground state is in some doubt; see the notes after the results.", "values": {"binding_energy_from_the_fermi_level_eV": 397.72, "binding_energy_shift_eV": 0.55, "initial_state_part_eV": 0.3, "screening_part_eV": 0.25, "binding_energy_from_the_fermi_level_by_site_eV": {"N1": 397.96, "N2": 397.49}, "binding_energy_shift_by_site_eV": {"N1": 0.79, "N2": 0.32}, "initial_state_part_by_site_eV": {"N1": 0.6, "N2": 0.01}, "screening_part_by_site_eV": {"N1": 0.19, "N2": 0.31}, "counted_from": "the Fermi level", "reference_counted_from": "the Fermi level"}, "structure": {"cell": {"a": 2.917, "c": 11.454}, "sites": [["Zn", "2b", "1/3", "2/3", 0], ["W", "2b", "1/3", "2/3", 0.23], ["N", "2b", "1/3", "2/3", 0.6132], ["N", "2b", "1/3", "2/3", 0.8362]], "relaxed_in": "r²SCAN", "starting_structure": "a guess, made by putting other elements into another crystal's structure, and relaxing or resizing it with learned potentials"}, "ground_state": {"method": "r²SCAN", "program": "our DFT code", "energy_above_hull_meV_per_atom": 12, "magnetic_order": "none"}, "notes_on_the_results": {"notes": ["The supercell has few carriers with which to screen the hole at N1 and N2, and its Fermi level rises by 0.3 eV, so the energy may be too high by up to that much.", "The remaining notes are on the crystal's structure and ground state.", "The ground state's bands, in r²SCAN, touch or overlap only slightly, and that functional can close a real gap."]}, "run_times": {"this_property": ["VASP, r²SCAN ground state with its core levels, 2 runs: 46 s (2 atoms, 22×22×22 k-mesh) and 90 s (8 atoms, 1,445 k-points) on 16 vCPUs (AMD EPYC).", "VASP, r²SCAN ΔSCF core-level binding energy from a ground state and a core-hole run, 3 runs: from 6.1 min (54 atoms, 4×4×4 k-mesh) to 20 min (72 atoms, 48 k-points) on 16 vCPUs, summing to 39 min.", "Together these used 11 vCPU-hours.", "Its runs, timed or not, include those on its reference."]}}